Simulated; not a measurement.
{"formula": "Cu2ZnSnSeS3", "space_group": "P1", "property": "infrared spectrum", "method": {"name": "r²SCAN, from the harmonic vibrations at Γ and the Born charges", "program": "dft", "known_error": "In our tests of r²SCAN on 200 measured infrared and Raman lines of 41 crystals, half of the frequencies were within 1.6% and nine in ten within 7%, soft ones worst, but no intensity was compared with a measurement."}, "notes": ["By symmetry, the optical modes are 21A, seen in both Raman and infrared spectra.", "Only a few kinds of bond are examined in naming a mode's motion, so it may also stretch others.", "The lines are at their harmonic, transverse frequencies. Stability away from Γ wasn't calculated. Intensities are areas, averaged over directions and for a mole of the formula as it's written. A relative one has the largest as 100. Only the main shares of the kinetic energy are given.", "The values leave out spin–orbit coupling.", "The remaining notes are on the crystal's structure and ground state.", "r²SCAN puts Cu's and Ag's filled d levels too high, so such a compound's gap is typically 0.6 to 1.1 eV too narrow, and can close."], "caution": "Some of these results are doubtful; see the notes after them.", "values": {"infrared_active_lines": 21, "strongest_line_cm-1": 333, "its_intensity_km_per_mol": 229, "total_intensity_km_per_mol": 1646, "highest_polar_longitudinal_frequency_cm-1": 347, "lines": [{"frequency_cm-1": 71, "symmetry": "A", "relative_intensity": 0, "raman_active": true, "kinetic_energy": "Cu 62%"}, {"frequency_cm-1": 75, "symmetry": "A", "relative_intensity": 0, "raman_active": true, "kinetic_energy": "Cu 61%"}, {"frequency_cm-1": 86, "symmetry": "A", "relative_intensity": 2, "raman_active": true, "kinetic_energy": "Cu 53%, Zn 22%"}, {"frequency_cm-1": 92, "symmetry": "A", "relative_intensity": 0, "raman_active": true, "kinetic_energy": "Sn 33%, Zn 24%, Cu 21%"}, {"frequency_cm-1": 95, "symmetry": "A", "relative_intensity": 0, "raman_active": true, "kinetic_energy": "Cu 52%, Sn 22%"}, {"frequency_cm-1": 99, "symmetry": "A", "relative_intensity": 0, "raman_active": true, "kinetic_energy": "Cu 34%, Sn 28%, Zn 25%"}, {"frequency_cm-1": 140, "symmetry": "A", "relative_intensity": 2, "raman_active": true, "kinetic_energy": "Cu 66%"}, {"frequency_cm-1": 151, "symmetry": "A", "relative_intensity": 0, "raman_active": true, "kinetic_energy": "Cu 59%, Zn 25%"}, {"frequency_cm-1": 165, "symmetry": "A", "relative_intensity": 3, "raman_active": true, "kinetic_energy": "Cu 41%, Zn 35%, Sn 18%"}, {"frequency_cm-1": 173, "symmetry": "A", "relative_intensity": 30, "raman_active": true, "kinetic_energy": "Se 66%, Cu 30%"}, {"frequency_cm-1": 202, "symmetry": "A", "relative_intensity": 60, "raman_active": true, "kinetic_energy": "Se 54%, Zn 40%"}, {"frequency_cm-1": 223, "symmetry": "A", "relative_intensity": 65, "raman_active": true, "kinetic_energy": "Se 57%, Sn 32%"}, {"frequency_cm-1": 252, "symmetry": "A", "relative_intensity": 82, "raman_active": true, "kinetic_energy": "S 73%", "motion": "stretches Cu–S"}, {"frequency_cm-1": 256, "symmetry": "A", "relative_intensity": 64, "raman_active": true, "kinetic_energy": "S 78%", "motion": "stretches Cu–S"}, {"frequency_cm-1": 271, "symmetry": "A", "relative_intensity": 84, "raman_active": true, "kinetic_energy": "S 86%", "motion": "stretches Cu–S"}, {"frequency_cm-1": 286, "symmetry": "A", "relative_intensity": 40, "raman_active": true, "kinetic_energy": "S 85%", "motion": "stretches Zn–S and Cu–S"}, {"frequency_cm-1": 290, "symmetry": "A", "relative_intensity": 7, "raman_active": true, "kinetic_energy": "S 90%", "motion": "stretches Cu–S"}, {"frequency_cm-1": 304, "symmetry": "A", "relative_intensity": 52, "raman_active": true, "kinetic_energy": "S 86%", "motion": "stretches Zn–S and Cu–S"}, {"frequency_cm-1": 317, "symmetry": "A", "relative_intensity": 33, "raman_active": true, "kinetic_energy": "S 94%"}, {"frequency_cm-1": 320, "symmetry": "A", "relative_intensity": 93, "raman_active": true, "kinetic_energy": "S 83%, Sn 16%"}, {"frequency_cm-1": 333, "symmetry": "A", "relative_intensity": 100, "raman_active": true, "kinetic_energy": "S 84%, Sn 16%"}]}, "structure": {"cell": {"a": 5.484, "b": 5.479, "c": 6.722, "alpha": 114.16, "beta": 114.22, "gamma": 89.84}, "sites": [["Cu", "1a", 0, 0, 0], ["Cu", "1a", 0.2061, 0.736, 0.4715], ["Zn", "1a", 0.4732, 0.5179, 0.9916], ["Sn", "1a", 0.7311, 0.2601, 0.4845], ["Se", "1a", 0.5979, 0.1151, 0.7468], ["S", "1a", 0.1143, 0.6496, 0.7428], ["S", "1a", 0.3364, 0.3847, 0.2277], ["S", "1a", 0.8604, 0.8702, 0.2272]], "relaxed_in": "r²SCAN", "starting_structure": "a calculated one from the Materials Project"}, "ground_state": {"method": "r²SCAN", "program": "dft", "energy_above_hull_meV_per_atom": 13, "magnetic_order": "none"}, "notes_on_the_results": {"notes": ["The second strongest line, at 320 cm⁻¹, is 93% as strong as the strongest, so a small error could make them change places.", "The Born charges, as means over directions and each element's atoms, are 0.84 for Cu, 2.11 for Zn, 3.15 for Sn, −1.53 for Se and −1.81 for S. A line's dipole needn't follow from the mean Born charges, since their principal values run from −2.27 to −0.99 for Se and from −2.80 to −1.09 for S."]}, "run_times": {"this_property": ["r²SCAN DFPT Γ-point phonons, permittivity and Born charges with their ground state (8 atoms, 294 k-points, further k-points of its own for the field's response): 4.9 min on 16 vCPUs (AMD EPYC)."]}}